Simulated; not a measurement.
{"formula": "ZnNiMnO(PO4)2", "space_group": "Pnma", "property": "band gap", "method": {"name": "HSE06, without phonons or spin–orbit coupling", "program": "dft", "known_error": "In our tests on 44 magnetic insulators of 3d metals, HSE06 missed the measured gap, mostly an edge of absorption, by 0.7 eV on average, and was usually too wide."}, "notes": ["Excitations within a partly filled d shell can absorb light far below this gap.", "The remaining notes are on the crystal's structure and ground state.", "r²SCAN+U can choose the wrong magnetic order, or give one to a crystal that really has none."], "caution": "The crystal's structure or ground state is in some doubt; see the notes after the results.", "structure": {"cell": {"a": 13.95, "b": 6.117, "c": 7.443}, "sites": [["Zn", "4c", 0.1666, 0.25, 0.1931], ["Ni", "4a", 0, 0, 0], ["Mn", "4c", 0.1113, 0.25, 0.6657], ["P", "4c", 0.2934, 0.25, 0.5894], ["P", "4c", 0.4414, 0.25, 0.1384], ["O", "4c", 0.0123, 0.25, 0.1989], ["O", "4c", 0.0483, 0.25, 0.8653], ["O", "4c", 0.2114, 0.25, 0.4454], ["O", "4c", 0.2356, 0.25, 0.7662], ["O", "4c", 0.4966, 0.25, 0.9638], ["O", "8d", 0.1262, 0.5549, 0.6525], ["O", "8d", 0.1442, 0.5432, 0.0795]], "relaxed_in": "r²SCAN+U (U = 2.4 eV on Ni and 1.7 eV on Mn)", "starting_structure": "a calculated one from the Alexandria database"}, "values": {"band_gap_eV": 2.66, "gap_type": "direct", "valence_top_at": "Γ", "conduction_bottom_at": "Γ", "least_direct_gap_eV": 2.66, "sizes_of_the_largest_moments_within_atomic_spheres_μB": {"Mn": 2.36, "Ni": 1.69}}, "ground_state": {"method": "r²SCAN+U", "program": "dft", "energy_above_hull_meV_per_atom": 50, "band_gap_eV": 1.43, "magnetic_order": "ferrimagnetic", "kind_of_order_is_decided_in_this_method": false}, "notes_on_the_results": {"notes": ["Both edges belong to the majority spin.", "The remaining notes are on the crystal's structure and ground state.", "The magnetic order is undecided, since the lowest states are too close to rank with confidence.", "The gap depends on the order: in r²SCAN+U and on the same k-points, another state, with opposed spins and no net moment, has a gap that is 0.15 eV wider."]}, "run_times": {"this_property": ["HSE06 single point with band energies (56 atoms, 18 k-points, bands at 6 k-points, spin-polarised): 2.7 min on 32 vCPUs (Intel Xeon)."]}}